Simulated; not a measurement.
{"formula": "Li3BO3", "space_group": "P2_1/c", "property": "orbital make-up of the electronic states", "method": {"name": "r²SCAN, with Löwdin's projections of the states", "program": "our DFT code", "known_error": "In our tests on 61 crystals, our DFT code and VASP agreed within 0.05 eV on a centre and 1 point on a share nine times in ten, but another choice of orbitals often changes a share by 10 to 60% of itself, and typically moves a centre by 0.1 eV, or by 0.3 for an early metal's d and 0.7 for a metal's p."}, "notes": ["Our DFT code projects the states on free atoms' orbitals, made orthogonal by Löwdin's method, and our own script averages over energy, so counts and shares are approximate.", "A shell's centre is the mean energy of the middle 80% of its filled states, over all its element's atoms, and its marks are the means around their 10% and 90% points. Its count includes its share of the bonds, so a formally empty shell has one too.", "What a shell has below the lowest energy that is counted, as in the 2s bands of N, O and F, is left out, so its count can be short.", "Energies are from the valence-band top, and states are counted down to −12 eV. A shell may have gaps between its marks, so its centre is a mean and needn't be a level. Weight in a distant band can pull a mark far out, and the centre too.", "The shares of the highest filled and the lowest empty state are means over any states that are degenerate with them. Those within 0.3 eV can differ, since a flatter band nearby can outweigh that state.", "The remaining notes are on the crystal's structure and ground state.", "The gap in r²SCAN is typically 20 to 30% too narrow, by our tests."], "caution": "Some of these results are doubtful; see the notes after them.", "values": {"filled_shells": {"B 2p": {"electrons_per_atom": 1.1, "centre_eV": -4.09, "lower_mark_eV": -4.7, "upper_mark_eV": -3.0}, "O 2p": {"electrons_per_atom": 5.2, "centre_eV": -2.34, "lower_mark_eV": -5.0, "upper_mark_eV": -0.5}}, "shares_within_0.3_eV_of_the_valence_band_top_percent": {"O 2p": 98, "the rest": 2}, "shares_within_0.3_eV_of_the_conduction_band_bottom_percent": {"O 2p": 2, "the rest": 97}, "shares_of_the_highest_filled_state_percent": {"O 2p": 99, "the rest": 1}, "shares_of_the_lowest_empty_state_percent": {"the rest": 100}}, "structure": {"cell": {"a": 3.24, "b": 9.143, "c": 8.272, "beta": 101}, "sites": [["Li", "4e", 0.0087, 0.2324, 0.4826], ["Li", "4e", 0.2239, 0.0231, 0.8879], ["Li", "4e", 0.4076, 0.5729, 0.8671], ["B", "4e", 0.302, 0.1861, 0.2458], ["O", "4e", 0.1363, 0.1736, 0.7215], ["O", "4e", 0.2725, 0.0935, 0.1118], ["O", "4e", 0.4728, 0.1375, 0.4015]], "relaxed_in": "r²SCAN", "starting_structure": "a measured one from the Crystallography Open Database"}, "ground_state": {"method": "r²SCAN", "program": "our DFT code", "energy_above_hull_meV_per_atom": 0, "magnetic_order": "none"}, "notes_on_the_results": {"notes": ["The rest of the states lies in shells that aren't named, such as most elements' outer s, or in no orbital, as between the atoms. At the conduction-band bottom it is so large that the named shells are a poor description. Most metals' empty p shells aren't projected on, so their neighbours' counts and shares take in part of that weight."]}, "run_times": {"this_property": ["Our DFT code, r²SCAN single point with density of states (28 atoms, 72 k-points, 714-point k-mesh for the density of states): 26 s on 16 vCPUs (AMD EPYC)."]}}